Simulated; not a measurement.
{"series": "dissociative adsorption, as the crystal changes (reaction: SiH₄(g) → SiH₃* + H*; face: (001)-2×1; cover of the other sites: none; site: the two atoms of one dimer; strain: strained by −1.5% in its plane)", "what_changes": "the crystal", "about": "These values are gathered from the members' own records, and the series may have further members that aren't given here. A pair of members is compared in the methods that have both. The methods disagree on it if two put it in opposite orders, each by more than any stated margin, and it's otherwise too close to tell if one is within that margin. Signs are counted likewise. A percentage is null where the mean size is within the margin. Agreement between methods doesn't show that they're right.", "quantities": [{"quantity": "the barrier from the lowest earlier minimum on the surface to the saddle, in eV", "methods_and_checks": ["Plane-wave PAW DFT on slabs in the DFT code, with no zero-point terms. A learned potential proposed the structures, r²SCAN+rVV10 converged them, and any other method is a single point on those. This sort of step missed our check against measurements. Against 3 measured activation energies of hydrides' and HCl's sticking on Si(001) and Ge(001), with zero-point terms added and the lowest of our mechanisms for each, r²SCAN+rVV10 was off by 0.33 eV on average (98% of their mean size), and too low in each. On the same structures the error was 0.26 eV (77%) in HSE06-D3(BJ), 0.21 eV (62%) in rev-vdW-DF2, 0.19 eV (57%) in RPBE. An apparent activation energy of sticking is only a rough measure of the saddle's energy from the gas. RPBE has no dispersion term, so can put a state that dispersion binds, as it does a large adsorbed molecule, far too high. The methods' agreement is therefore also counted without it."], "members": [{"member": "Ge, at the two atoms of one dimer (bare Ge and bare Ge)", "r²SCAN+rVV10": 0.6, "HSE06-D3(BJ)": 0.71, "rev-vdW-DF2": 0.72, "RPBE": 0.58}, {"member": "Si, at the two atoms of one dimer (bare Si and bare Si)", "r²SCAN+rVV10": 0.26, "HSE06-D3(BJ)": 0.3, "rev-vdW-DF2": 0.34, "RPBE": 0.32}], "agreement": {"margin": 0.03, "all methods but RPBE": {"on_each_member's_sign": {"agree": 2, "disagree": 0}, "on_each_pair's_order": {"agree": 1, "disagree": 0}}, "all methods": {"on_each_member's_sign": {"agree": 2, "disagree": 0}, "on_each_pair's_order": {"agree": 1, "disagree": 0}}, "HSE06-D3(BJ) against r²SCAN+rVV10": {"on_each_member's_sign": {"agree": 2, "disagree": 0}, "on_each_pair's_order": {"agree": 1, "disagree": 0}, "mean_difference": 0.075, "mean_absolute_difference_as_percent_of_the_mean_size": 17.4, "mean_absolute_difference_in_changes_between_members_as_percent_of_their_mean_size": 20.6}, "rev-vdW-DF2 against r²SCAN+rVV10": {"on_each_member's_sign": {"agree": 2, "disagree": 0}, "on_each_pair's_order": {"agree": 1, "disagree": 0}, "mean_difference": 0.1, "mean_absolute_difference_as_percent_of_the_mean_size": 23.3, "mean_absolute_difference_in_changes_between_members_as_percent_of_their_mean_size": 11.8}, "RPBE against r²SCAN+rVV10": {"on_each_member's_sign": {"agree": 2, "disagree": 0}, "on_each_pair's_order": {"agree": 1, "disagree": 0}, "mean_difference": 0.02, "mean_absolute_difference_as_percent_of_the_mean_size": 9.3, "mean_absolute_difference_in_changes_between_members_as_percent_of_their_mean_size": 23.5}}}, {"quantity": "the largest rise on the whole way from the reactants to the products, any desorption included, in eV", "methods_and_checks": ["Plane-wave PAW DFT on slabs in the DFT code, with no zero-point terms. A learned potential proposed the structures, r²SCAN+rVV10 converged them, and any other method is a single point on those. This sort of step missed our check against measurements. Against 3 measured activation energies of hydrides' and HCl's sticking on Si(001) and Ge(001), with zero-point terms added and the lowest of our mechanisms for each, r²SCAN+rVV10 was off by 0.33 eV on average (98% of their mean size), and too low in each. On the same structures the error was 0.26 eV (77%) in HSE06-D3(BJ), 0.21 eV (62%) in rev-vdW-DF2, 0.19 eV (57%) in RPBE. An apparent activation energy of sticking is only a rough measure of the saddle's energy from the gas. RPBE has no dispersion term, so can put a state that dispersion binds, as it does a large adsorbed molecule, far too high. The methods' agreement is therefore also counted without it."], "members": [{"member": "Ge, at the two atoms of one dimer (bare Ge and bare Ge)", "r²SCAN+rVV10": 0.6, "HSE06-D3(BJ)": 0.71, "rev-vdW-DF2": 0.72, "RPBE": 0.81}, {"member": "Si, at the two atoms of one dimer (bare Si and bare Si)", "r²SCAN+rVV10": 0.26, "HSE06-D3(BJ)": 0.3, "rev-vdW-DF2": 0.34, "RPBE": 0.32}], "agreement": {"margin": 0.03, "all methods but RPBE": {"on_each_member's_sign": {"agree": 2, "disagree": 0}, "on_each_pair's_order": {"agree": 1, "disagree": 0}}, "all methods": {"on_each_member's_sign": {"agree": 2, "disagree": 0}, "on_each_pair's_order": {"agree": 1, "disagree": 0}}, "HSE06-D3(BJ) against r²SCAN+rVV10": {"on_each_member's_sign": {"agree": 2, "disagree": 0}, "on_each_pair's_order": {"agree": 1, "disagree": 0}, "mean_difference": 0.075, "mean_absolute_difference_as_percent_of_the_mean_size": 17.4, "mean_absolute_difference_in_changes_between_members_as_percent_of_their_mean_size": 20.6}, "rev-vdW-DF2 against r²SCAN+rVV10": {"on_each_member's_sign": {"agree": 2, "disagree": 0}, "on_each_pair's_order": {"agree": 1, "disagree": 0}, "mean_difference": 0.1, "mean_absolute_difference_as_percent_of_the_mean_size": 23.3, "mean_absolute_difference_in_changes_between_members_as_percent_of_their_mean_size": 11.8}, "RPBE against r²SCAN+rVV10": {"on_each_member's_sign": {"agree": 2, "disagree": 0}, "on_each_pair's_order": {"agree": 1, "disagree": 0}, "mean_difference": 0.135, "mean_absolute_difference_as_percent_of_the_mean_size": 31.4, "mean_absolute_difference_in_changes_between_members_as_percent_of_their_mean_size": 44.1}}}, {"quantity": "the saddle's energy from the gas, in eV", "methods_and_checks": ["Plane-wave PAW DFT on slabs in the DFT code, with no zero-point terms. A learned potential proposed the structures, r²SCAN+rVV10 converged them, and any other method is a single point on those. This sort of step missed our check against measurements. Against 3 measured activation energies of hydrides' and HCl's sticking on Si(001) and Ge(001), with zero-point terms added and the lowest of our mechanisms for each, r²SCAN+rVV10 was off by 0.33 eV on average (98% of their mean size), and too low in each. On the same structures the error was 0.26 eV (77%) in HSE06-D3(BJ), 0.21 eV (62%) in rev-vdW-DF2, 0.19 eV (57%) in RPBE. An apparent activation energy of sticking is only a rough measure of the saddle's energy from the gas. RPBE has no dispersion term, so can put a state that dispersion binds, as it does a large adsorbed molecule, far too high. The methods' agreement is therefore also counted without it."], "members": [{"member": "Ge, at the two atoms of one dimer (bare Ge and bare Ge)", "r²SCAN+rVV10": 0.23, "HSE06-D3(BJ)": 0.24, "rev-vdW-DF2": 0.44, "RPBE": 0.81}, {"member": "Si, at the two atoms of one dimer (bare Si and bare Si)", "r²SCAN+rVV10": -0.15, "HSE06-D3(BJ)": -0.21, "rev-vdW-DF2": -0.03, "RPBE": 0.33}], "agreement": {"margin": 0.03, "all methods but RPBE": {"on_each_member's_sign": {"agree": 1, "disagree": 0, "too_close_to_tell": 1}, "on_each_pair's_order": {"agree": 1, "disagree": 0}}, "all methods": {"on_each_member's_sign": {"agree": 1, "disagree": 1}, "on_each_pair's_order": {"agree": 1, "disagree": 0}}, "HSE06-D3(BJ) against r²SCAN+rVV10": {"on_each_member's_sign": {"agree": 2, "disagree": 0}, "on_each_pair's_order": {"agree": 1, "disagree": 0}, "mean_difference": -0.025, "mean_absolute_difference_as_percent_of_the_mean_size": 18.4, "mean_absolute_difference_in_changes_between_members_as_percent_of_their_mean_size": 18.4}, "rev-vdW-DF2 against r²SCAN+rVV10": {"on_each_member's_sign": {"agree": 1, "disagree": 0, "too_close_to_tell": 1}, "on_each_pair's_order": {"agree": 1, "disagree": 0}, "mean_difference": 0.165, "mean_absolute_difference_as_percent_of_the_mean_size": 86.8, "mean_absolute_difference_in_changes_between_members_as_percent_of_their_mean_size": 23.7}, "RPBE against r²SCAN+rVV10": {"on_each_member's_sign": {"agree": 1, "disagree": 1}, "on_each_pair's_order": {"agree": 1, "disagree": 0}, "mean_difference": 0.53, "mean_absolute_difference_as_percent_of_the_mean_size": 278.9, "mean_absolute_difference_in_changes_between_members_as_percent_of_their_mean_size": 26.3}}}, {"quantity": "the adsorption energy, in eV", "methods_and_checks": ["Plane-wave PAW DFT on slabs in the DFT code, with no zero-point terms. A learned potential proposed the structures, r²SCAN+rVV10 converged them, and any other method is a single point on those. This sort of step missed our check against measurements. Against 3 measured activation energies of hydrides' and HCl's sticking on Si(001) and Ge(001), with zero-point terms added and the lowest of our mechanisms for each, r²SCAN+rVV10 was off by 0.33 eV on average (98% of their mean size), and too low in each. On the same structures the error was 0.26 eV (77%) in HSE06-D3(BJ), 0.21 eV (62%) in rev-vdW-DF2, 0.19 eV (57%) in RPBE. An apparent activation energy of sticking is only a rough measure of the saddle's energy from the gas. RPBE has no dispersion term, so can put a state that dispersion binds, as it does a large adsorbed molecule, far too high. The methods' agreement is therefore also counted without it."], "members": [{"member": "Ge, at the two atoms of one dimer (bare Ge and bare Ge)", "r²SCAN+rVV10": -0.36, "HSE06-D3(BJ)": -0.47, "rev-vdW-DF2": -0.27, "RPBE": 0.23}, {"member": "Si, at the two atoms of one dimer (bare Si and bare Si)", "r²SCAN+rVV10": -0.41, "HSE06-D3(BJ)": -0.52, "rev-vdW-DF2": -0.36, "RPBE": 0.01}], "agreement": {"margin": 0.03, "all methods but RPBE": {"on_each_member's_sign": {"agree": 2, "disagree": 0}, "on_each_pair's_order": {"agree": 1, "disagree": 0}}, "all methods": {"on_each_member's_sign": {"agree": 0, "disagree": 1, "too_close_to_tell": 1}, "on_each_pair's_order": {"agree": 1, "disagree": 0}}, "HSE06-D3(BJ) against r²SCAN+rVV10": {"on_each_member's_sign": {"agree": 2, "disagree": 0}, "on_each_pair's_order": {"agree": 1, "disagree": 0}, "mean_difference": -0.11, "mean_absolute_difference_as_percent_of_the_mean_size": 28.6, "mean_absolute_difference_in_changes_between_members_as_percent_of_their_mean_size": 0.0}, "rev-vdW-DF2 against r²SCAN+rVV10": {"on_each_member's_sign": {"agree": 2, "disagree": 0}, "on_each_pair's_order": {"agree": 1, "disagree": 0}, "mean_difference": 0.07, "mean_absolute_difference_as_percent_of_the_mean_size": 18.2, "mean_absolute_difference_in_changes_between_members_as_percent_of_their_mean_size": 80.0}, "RPBE against r²SCAN+rVV10": {"on_each_member's_sign": {"agree": 0, "disagree": 1, "too_close_to_tell": 1}, "on_each_pair's_order": {"agree": 1, "disagree": 0}, "mean_difference": 0.505, "mean_absolute_difference_as_percent_of_the_mean_size": 131.2, "mean_absolute_difference_in_changes_between_members_as_percent_of_their_mean_size": 340.0}}}, {"quantity": "the reaction energy, in eV", "methods_and_checks": ["Plane-wave PAW DFT on slabs in the DFT code, with no zero-point terms. A learned potential proposed the structures, r²SCAN+rVV10 converged them, and any other method is a single point on those. This sort of step missed our check against measurements. Against 3 measured activation energies of hydrides' and HCl's sticking on Si(001) and Ge(001), with zero-point terms added and the lowest of our mechanisms for each, r²SCAN+rVV10 was off by 0.33 eV on average (98% of their mean size), and too low in each. On the same structures the error was 0.26 eV (77%) in HSE06-D3(BJ), 0.21 eV (62%) in rev-vdW-DF2, 0.19 eV (57%) in RPBE. An apparent activation energy of sticking is only a rough measure of the saddle's energy from the gas. RPBE has no dispersion term, so can put a state that dispersion binds, as it does a large adsorbed molecule, far too high. The methods' agreement is therefore also counted without it."], "members": [{"member": "Ge, at the two atoms of one dimer (bare Ge and bare Ge)", "r²SCAN+rVV10": -1.48, "HSE06-D3(BJ)": -1.54, "rev-vdW-DF2": -1.1, "RPBE": -0.77}, {"member": "Si, at the two atoms of one dimer (bare Si and bare Si)", "r²SCAN+rVV10": -2.24, "HSE06-D3(BJ)": -2.31, "rev-vdW-DF2": -2.02, "RPBE": -1.65}], "agreement": {"margin": 0.03, "all methods but RPBE": {"on_each_member's_sign": {"agree": 2, "disagree": 0}, "on_each_pair's_order": {"agree": 1, "disagree": 0}}, "all methods": {"on_each_member's_sign": {"agree": 2, "disagree": 0}, "on_each_pair's_order": {"agree": 1, "disagree": 0}}, "HSE06-D3(BJ) against r²SCAN+rVV10": {"on_each_member's_sign": {"agree": 2, "disagree": 0}, "on_each_pair's_order": {"agree": 1, "disagree": 0}, "mean_difference": -0.065, "mean_absolute_difference_as_percent_of_the_mean_size": 3.5, "mean_absolute_difference_in_changes_between_members_as_percent_of_their_mean_size": 1.3}, "rev-vdW-DF2 against r²SCAN+rVV10": {"on_each_member's_sign": {"agree": 2, "disagree": 0}, "on_each_pair's_order": {"agree": 1, "disagree": 0}, "mean_difference": 0.3, "mean_absolute_difference_as_percent_of_the_mean_size": 16.1, "mean_absolute_difference_in_changes_between_members_as_percent_of_their_mean_size": 21.1}, "RPBE against r²SCAN+rVV10": {"on_each_member's_sign": {"agree": 2, "disagree": 0}, "on_each_pair's_order": {"agree": 1, "disagree": 0}, "mean_difference": 0.65, "mean_absolute_difference_as_percent_of_the_mean_size": 34.9, "mean_absolute_difference_in_changes_between_members_as_percent_of_their_mean_size": 15.8}}}]}